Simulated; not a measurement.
{"material": "amorphous Si₆₂Al₁₇Mg₁₂Ba₉ oxynitride with 52% N", "family": "silicate glasses and oxynitrides", "design": {"base": "Si", "second": "Mg", "second_percent": 12, "third": "Al", "third_percent": 17, "fourth": "Ba", "fourth_percent": 9, "nitrogen": 52}, "nominal_atomic_percent": {"Al": 7.22, "Ba": 3.82, "Mg": 5.1, "N": 29.9, "O": 27.6, "Si": 26.35}, "method": "One cell of this glass, which learned potentials quenched from the melt and DFT then relaxed. One cell's values scatter about the glass's. Springs kept the hot anions from pairing. So fast a quench leaves more disorder than a real glass has, and the composition may really crystallise or unmix. VASP then calculated the cells in r²SCAN+rVV10 at one k-point, without spin. A cell counts as relaxed if no force is over 0.15 eV/Å. A learned potential proposes how the ions follow a strain or a field, and directions in which it slides are pinned. That can leave one cell's modulus a fifth too high. The moduli are Voigt's averages, an upper bound. Neighbours are counted within 1.32 times the cation's usual distance to its three nearest anions, and their means are over the cations. The mean bond length averages each kind of bond's median. The formation energy is from the elements' crystals and molecules, whose runs had their own cutoff and k-meshes, with no correction. The electrons' responses are plain r²SCAN's. The spectrum is of independent electrons on a finer mesh, with the empty bands raised by HSE06's shift. Tauc's line is fitted where α is 30,000 to 200,000 per cm, and no gap is given where it ends well below the cells' lowest transitions. The index is at 633 nm, from ε∞ in a finite field, with that spectrum's dispersion.", "check_against_measurements": {"summary": "Against measurements on dense films and bulk glasses of oxides and oxynitrides, this method's mean error, and its root-mean-square error in a change, were: density 1% low and 5% (45 cases); Young's modulus 18% low and 21% (29 cases); index 1% high and 3% (34 cases); dielectric constant κ 3% low and 37% (76 cases); Tauc gap 13% low and 23% (31 cases, and 1 with no value). Over amorphous materials of all sorts, they were 1% high and 2% for 50 bond lengths, and 1% high and 13% for 53 coordination numbers. No formation energy or thermal conductivity was compared.", "properties": {"density": {"bar": "met", "least_change_taken_as_resolved": "12%"}, "Young's modulus": {"bar": "missed, with an error in a change of 21% (23% among films), against a bar of 11% and 64% for predicting no change", "least_change_taken_as_resolved": "26%"}, "refractive index": {"bar": "missed, with an error in a change of 4.1% among films, against a bar of 3.5% and 19% for predicting no change", "least_change_taken_as_resolved": "7%"}, "dielectric constant κ": {"bar": "missed, with an error in a change of 37% (45% among films), against a bar of 15% and 90% for predicting no change", "least_change_taken_as_resolved": "45%"}, "Tauc gap": {"bar": "missed, with an error in a change of 23%, against a bar of 9% and 39% for predicting no change", "least_change_taken_as_resolved": "26%"}, "mean bond length": {"bar": "missed, with an error in a change of 2.7% among films, against a bar of 2% and 22% for predicting no change", "least_change_taken_as_resolved": "4%"}, "mean coordination number": {"bar": "missed, with an error in a change of 13% (15% among films), against a bar of 10% and 69% for predicting no change", "least_change_taken_as_resolved": "17%"}}}, "atoms_in_the_cell": {"Al": 8, "Ba": 4, "Mg": 5, "N": 30, "O": 28, "Si": 26}, "density_g_per_cm3": 3.055, "youngs_modulus_gpa": 109.534, "mean_coordination": 4.372, "mean_bond_length_angstrom": 1.959, "formation_energy_ev_per_atom": -2.011, "static_dielectric_constant": 7.842, "refractive_index": 1.785, "tauc_gap_ev": 4.668, "bulk_modulus_gpa": 70.143, "shear_modulus_gpa": 44.176, "electronic_dielectric_constant": 3.109, "hse06_gap_between_levels_at_gamma_ev": 3.735, "failures": [], "structure_from_the_learned_potential": {"cubic_cell_side_angstrom": 11.086, "positions_angstrom": {"Al": [[9.534, 9.698, 9.632], [7.456, 0.662, 8.534], [2.764, 6.652, 6.927], [4.781, 10.653, 4.407], [4.511, 2.205, 9.908], [6.508, 8.52, 1.634], [8.867, 4.077, 0.857], [9.778, 3.809, 9.038]], "Ba": [[6.19, 6.207, 9.526], [0.826, 3.621, 6.368], [8.105, 7.637, 5.531], [1.959, 10.067, 5.765]], "Mg": [[6.164, 1.955, 2.399], [3.059, 7.295, 1.87], [0.758, 5.469, 1.258], [7.785, 2.854, 6.869], [10.751, 0.391, 7.626]], "N": [[9.76, 5.81, 0.6], [0.315, 6.777, 9.388], [0.708, 3.365, 1.562], [0.515, 3.97, 9.251], [6.991, 10.36, 1.311], [9.179, 10.805, 3.099], [3.287, 5.519, 3.13], [3.289, 10.85, 3.368], [0.448, 1.463, 10.514], [8.139, 1.962, 5.133], [6.655, 10.534, 9.602], [0.604, 9.96, 2.534], [6.548, 8.314, 7.682], [6.452, 0.258, 3.904], [6.094, 1.774, 0.061], [2.305, 5.533, 10.859], [10.514, 8.72, 4.655], [9.878, 8.335, 1.874], [4.539, 9.895, 7.681], [1.168, 7.06, 2.855], [9.218, 0.416, 9.042], [8.148, 3.427, 2.499], [4.317, 2.621, 2.989], [2.562, 9.138, 0.872], [9.069, 2.639, 10.69], [6.605, 0.712, 6.898], [2.185, 0.99, 1.61], [4.896, 8.388, 10.083], [2.675, 2.683, 10.527], [10.992, 9.586, 8.543]], "O": [[0.778, 4.664, 3.896], [4.374, 7.129, 6.691], [10.795, 0.196, 5.651], [9.566, 3.159, 7.475], [8.402, 10.304, 5.533], [7.276, 4.282, 11.075], [4.435, 1.419, 8.395], [5.905, 4.882, 3.192], [4.806, 8.269, 1.611], [4.164, 0.606, 5.763], [4.423, 4.408, 1.054], [8.348, 6.192, 2.904], [1.819, 2.235, 3.942], [10.394, 2.736, 3.971], [5.12, 9.089, 5.154], [7.242, 8.766, 3.245], [1.936, 8.06, 7.578], [9.808, 10.712, 0.297], [7.449, 7.318, 0.817], [1.274, 1.63, 7.956], [9.041, 5.426, 9.133], [2.374, 5.394, 8.063], [7.158, 2.518, 8.818], [8.197, 4.488, 4.754], [1.903, 6.223, 5.495], [4.596, 4.006, 9.687], [9.113, 8.021, 9.978], [4.573, 10.766, 0.256]], "Si": [[10.115, 10.069, 1.84], [9.794, 6.553, 10.039], [4.369, 4.319, 2.707], [9.889, 1.113, 10.452], [7.288, 2.796, 10.436], [3.461, 4.309, 10.845], [0.09, 8.338, 3.124], [9.88, 10.316, 4.714], [0.685, 3.179, 3.22], [4.89, 0.42, 7.209], [2.197, 10.375, 1.969], [7.5, 4.848, 3.281], [5.695, 9.279, 8.888], [1.291, 2.419, 9.356], [1.447, 2.115, 0.668], [6.161, 0.018, 0.045], [8.811, 2.994, 4.08], [5.149, 8.564, 6.698], [1.439, 5.426, 9.396], [7.498, 10.368, 2.932], [3.048, 1.487, 3.042], [0.723, 8.204, 8.577], [7.365, 0.533, 5.379], [8.865, 7.015, 1.543], [4.133, 9.15, 0.28], [1.876, 5.915, 3.911]]}}, "structure_relaxed_by_dft": {"cubic_cell_side_angstrom": 11.054, "positions_angstrom": {"Al": [[9.55, 9.673, 9.597], [7.42, 0.653, 8.508], [2.776, 6.608, 6.904], [4.769, 10.61, 4.381], [4.508, 2.199, 9.876], [6.485, 8.485, 1.627], [8.871, 4.066, 0.859], [9.751, 3.795, 9.006]], "Ba": [[6.191, 6.201, 9.544], [0.821, 3.628, 6.332], [8.082, 7.608, 5.485], [1.946, 10.047, 5.771]], "Mg": [[6.153, 1.948, 2.404], [3.04, 7.256, 1.846], [0.769, 5.452, 1.275], [7.752, 2.836, 6.864], [10.713, 0.434, 7.592]], "N": [[9.75, 5.801, 0.584], [0.333, 6.764, 9.346], [0.669, 3.348, 1.541], [0.519, 3.963, 9.228], [6.976, 10.313, 1.296], [9.149, 10.79, 3.085], [3.256, 5.487, 3.102], [3.276, 10.804, 3.351], [0.451, 1.451, 10.454], [8.088, 1.964, 5.123], [6.581, 10.524, 9.565], [0.594, 9.938, 2.53], [6.517, 8.284, 7.671], [6.422, 0.265, 3.874], [6.07, 1.776, 0.08], [2.317, 5.523, 10.843], [10.47, 8.7, 4.654], [9.849, 8.318, 1.861], [4.492, 9.853, 7.643], [1.165, 7.052, 2.852], [9.175, 0.399, 9.013], [8.129, 3.412, 2.493], [4.319, 2.606, 3.01], [2.527, 9.104, 0.86], [9.042, 2.629, 10.657], [6.566, 0.709, 6.878], [2.174, 0.989, 1.609], [4.858, 8.37, 10.058], [2.673, 2.678, 10.501], [11.01, 9.589, 8.509]], "O": [[0.744, 4.664, 3.858], [4.381, 7.078, 6.634], [10.761, 0.214, 5.633], [9.545, 3.099, 7.461], [8.36, 10.273, 5.513], [7.27, 4.284, 0.003], [4.399, 1.409, 8.371], [5.889, 4.886, 3.209], [4.781, 8.239, 1.617], [4.146, 0.597, 5.728], [4.439, 4.377, 1.063], [8.345, 6.171, 2.885], [1.816, 2.245, 3.931], [10.361, 2.717, 3.979], [5.125, 9.058, 5.131], [7.225, 8.734, 3.234], [1.973, 8.025, 7.558], [9.793, 10.685, 0.29], [7.419, 7.281, 0.802], [1.29, 1.635, 7.91], [9.028, 5.415, 9.08], [2.391, 5.362, 8.045], [7.119, 2.517, 8.801], [8.185, 4.493, 4.75], [1.891, 6.184, 5.486], [4.608, 3.997, 9.662], [9.094, 8.008, 9.924], [4.545, 10.739, 0.287]], "Si": [[10.081, 10.045, 1.832], [9.782, 6.54, 9.995], [4.361, 4.301, 2.716], [9.858, 1.11, 10.407], [7.259, 2.797, 10.418], [3.471, 4.296, 10.826], [0.082, 8.319, 3.125], [9.842, 10.298, 4.7], [0.667, 3.167, 3.2], [4.857, 0.412, 7.184], [2.183, 10.342, 1.963], [7.485, 4.837, 3.27], [5.648, 9.254, 8.86], [1.305, 2.42, 9.316], [1.432, 2.101, 0.658], [6.13, 0.018, 0.051], [8.78, 2.981, 4.08], [5.134, 8.527, 6.673], [1.451, 5.409, 9.376], [7.475, 10.339, 2.918], [3.042, 1.48, 3.041], [0.763, 8.2, 8.557], [7.32, 0.534, 5.359], [8.848, 6.999, 1.522], [4.102, 9.126, 0.288], [1.861, 5.898, 3.898]]}}, "run_times": ["melt and quench on the learned potential PET-MAD-S 1.6 (with VASP's single points, to correct its pressure), 6 runs (97 to 103 atoms): 8,128 to 13,578 s each on 4 vCPUs (AMD EPYC).", "r²SCAN+rVV10 relaxation in VASP, 6 runs (97 to 103 atoms): 222 to 1,199 s each on 16 vCPUs (AMD EPYC, Intel Xeon).", "r²SCAN response to a field in VASP, 4 runs (97 to 101 atoms): 753 to 1,401 s each on 16 vCPUs (AMD EPYC, Intel Xeon).", "r²SCAN+rVV10 force constants in VASP, 4 runs (97 to 101 atoms): 510 to 928 s each on 16 vCPUs (AMD EPYC, Intel Xeon).", "r²SCAN+rVV10 elastic constants in VASP, 6 runs (97 to 103 atoms): 783 to 1,264 s each on 16 vCPUs (AMD EPYC, Intel Xeon).", "HSE06 levels in VASP, 4 runs (97 to 101 atoms): 131 to 196 s each on 16 vCPUs (AMD EPYC, Intel Xeon).", "r²SCAN optical spectrum in VASP, 4 runs (97 to 101 atoms): 496 to 781 s each on 16 vCPUs (AMD EPYC)."]}